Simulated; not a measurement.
{"formula": "Ca3Cu4Sn7", "space_group": "C2/m", "property": "electric field gradients and quadrupole couplings", "method": {"name": "r²SCAN", "program": "dft", "known_error": "In our tests on 74 crystals, 83 quadrupole couplings of various elements lay typically 10% from the measured ones, and within 25% four times in five, though small ones can be far off."}, "notes": ["Spin–orbit coupling is left out, which can move the gradients at and beside Sn. In our tests it moved some heavy elements' by next to nothing, and Bi's in Bi₂Se₃ by over half.", "The remaining notes are on the crystal's structure and ground state.", "r²SCAN puts grey tin, the reference for Sn, about 0.1 eV per atom too far below white tin, the metal (against the real difference in Mehl et al., arXiv:2010.07168). So a metal's formation energy can be about 0.1 eV too high for each Sn atom, as our fit to measured intermetallics also finds, with a wide scatter. That changes its energy above the hull only where elemental Sn is a competing phase."], "caution": "Some of these results are doubtful; see the notes after them.", "structure": {"cell": {"a": 16.869, "b": 4.345, "c": 10.231, "beta": 123.4}, "sites": [["Ca", "2a", 0, 0, 0], ["Ca", "4i", 0.3214, 0, 0.3157], ["Cu", "4i", 0.1306, 0, 0.8653], ["Cu", "4i", 0.3473, 0, 0.7263], ["Sn", "2c", 0, 0, 0.5], ["Sn", "4i", 0.1722, 0, 0.4354], ["Sn", "4i", 0.3114, 0, 0.9443], ["Sn", "4i", 0.4906, 0, 0.2521]], "relaxed_in": "r²SCAN", "starting_structure": "a calculated one from the Alexandria database"}, "values": {"sites": null}, "ground_state": {"method": "r²SCAN", "program": "dft", "energy_above_hull_meV_per_atom": 57, "magnetic_order": "none"}, "notes_on_the_results": {"notes": ["The gradients are for atoms at rest. Vzz is the tensor's principal value of largest size, in 10²¹ V/m², and η its asymmetry. C_Q is the size of eQVzz/h, for ⁶³Cu, which has spin 3/2 and Q = −220 mb (Stone, IAEA, INDC(NDS)-0833, 2021). A site's number counts its element's sites in the structure's order. None is given as a value, since a gradient at Cu didn't settle.", "At Cu1, Vzz = +1.73 at 67° to its shortest bond (to Sn) and η = 0.13, so ⁶³Cu has C_Q = 9.23 MHz and its NQR line at 4.63 MHz.", "The gradient at Cu2 didn't settle, since its Vzz of about +0.23 changes by 0.09 on a coarser mesh of k-points.", "By Löwdin's projections, Cu1's d orbitals hold 9.74 electrons, and dxy + dx²−y² − (dxz + dyz)/2 − dz² is 0.00, with z along the axis of Vzz. These counts move charge from anions to cations, so they compare only between sites with like neighbours, and to about 0.03 electron. A positive imbalance makes Vzz more positive, but uneven p orbitals, which aren't counted, often outweigh it.", "Vzz at other sites: Ca1 −0.88 (with η = 0.85, so of unsure sign), Ca2 +1.21, Sn1 +14.2, Sn2 +15.1, Sn3 −2.25, Sn4 −11.1 (with η = 0.87, so of unsure sign).", "At another element's site that isn't called unsure, a coarser mesh of k-points may change the gradient by up to a quarter, or by 0.04 × 10²¹ V/m² where it is small."]}, "run_times": {"this_property": ["r²SCAN single point with electric field gradients, 2 runs (14 atoms): 22 s (675 k-points) and 30 s (288 k-points) on 16 vCPUs.", "r²SCAN single point (14 atoms, 288 k-points): 17 s on 16 vCPUs (AMD EPYC).", "Together these used 18 vCPU-minutes."]}}